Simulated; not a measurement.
{"formula": "MoSeS", "space_group": "P-6m2", "property": "piezoelectric response", "method": {"name": "r²SCAN+rVV10, from the Berry phases and stresses of strained cells, the Born charges and the vibrations at Γ, at 0 K, with the response to a field in r²SCAN", "program": "dft", "known_error": "In our tests of r²SCAN on three crystals like wurtzite, d₃₃ was 2 to 20% from the measured one, and a soft crystal's coefficients, or those whose electrons' and atoms' parts largely cancel, can be much further off."}, "notes": ["The coefficients are the independent ones of one domain, in Voigt's notation, with x along a and y in the plane of a and b. e is for a held strain, and d for a free crystal."], "caution": "Some of these results are doubtful; see the notes after them.", "structure": {"cell": {"a": 3.237, "c": 12.766}, "sites": [["Mo", "1a", 0, 0, 0], ["Mo", "1d", "1/3", "2/3", 0.5], ["Se", "2g", 0, 0, 0.3683], ["S", "2h", "1/3", "2/3", 0.1204]], "relaxed_in": "r²SCAN+rVV10", "starting_structure": "a calculated one from the Alexandria database"}, "values": {"largest_longitudinal_e_C_per_m2": 0.0, "largest_longitudinal_d_pC_per_N": 0.0, "largest_shear_d_pC_per_N": 0.1, "size_of_hydrostatic_d_pC_per_N": 0.0, "largest_longitudinal_g_mV_m_per_N": 0.2, "largest_thickness_coupling_k2_percent": 0.0, "largest_shear_thickness_coupling_k2_percent": 0.0, "largest_clamped_film_e31f_C_per_m2": 0.01, "largest_harvesting_figure_GPa": 0.0, "e_C_per_m2": {"e22": 0.0}, "d_pC_per_N": {"d22": 0.0}, "elastic_constants_GPa": {"C11": 209, "C12": 52.5, "C13": 10.9, "C33": 48.6, "C44": 15.7}}, "ground_state": {"method": "r²SCAN+rVV10", "program": "dft", "energy_above_hull_meV_per_atom": 13, "magnetic_order": "none"}, "notes_on_the_results": {"notes": ["The longitudinal e is largest in size along the lattice's [1 −1 0], at 0.00 C/m². Of that, −0.05 comes from the electrons with the atoms held, and +0.05 from the atoms' shifts, to which the vibration at 292 cm⁻¹ (62% Mo and 38% Se, by kinetic energy) gives +0.09.", "A plate's most nearly longitudinal thickness vibration has a coupling k² of under 0.1%, however the plate is cut. A shear thickness vibration's k² is under 0.1% in any cut.", "In a film that its substrate holds in the plane, the transverse coefficient e₃₁,f, which is the charge on its faces for a stretch in the plane, is up to 0.01 C/m² in size, with the film's normal along the lattice's [1 −1 0]. The harvesting figure e₃₁,f²/ε is under 0.1 GPa.", "In size, the largest longitudinal d is 0.0 pC/N, along the lattice's [1 −1 0]. The largest voltage coefficient g of a plate with electrodes on its faces, which is d over the free crystal's permittivity, both along its normal, is 0.2 mV m/N, along the lattice's [1 −1 0]. The largest shear coefficient of any cut is 0.1 pC/N in size, with the field along a, and the shear in a plane that contains the field. The crystal isn't polar, so an equal pressure on all sides gives no polarisation.", "No total e here reaches 0.1 C/m², and two programs' values can differ by 0.02 C/m², so e and the figures that follow from it are rough.", "The remaining notes are on the crystal's structure and ground state.", "At its size, the gap in r²SCAN+rVV10 is typically 20 to 40% too narrow, by our tests, and can be under half the real one."]}, "run_times": {"this_property": ["r²SCAN+rVV10 finite-difference Γ-point phonons with their ground state (6 atoms, 300 k-points): 35 s on 16 vCPUs (AMD EPYC).", "r²SCAN DFPT permittivity and Born charges with their ground state (6 atoms, 300 k-points, 300-point k-mesh for the density and further k-points of its own for the field's response): 13 s on 16 vCPUs (AMD EPYC).", "r²SCAN+rVV10 single point with Berry-phase polarisation, 3 runs (6 atoms, 784 k-points): 41 to 43 s each on 4 vCPUs (AMD EPYC), summing to 2.1 min.", "r²SCAN+rVV10 single point with Berry-phase polarisation, 2 runs (6 atoms, 784 k-points): 28 to 29 s each on 16 vCPUs (AMD EPYC).", "Together these used 36 vCPU-minutes."]}}